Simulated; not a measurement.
{"formula": "NaCrTiS4", "space_group": "Cm", "property": "band gap", "method": {"name": "HSE06, without phonons or spin–orbit coupling", "program": "dft", "known_error": "In our tests on 44 magnetic insulators of 3d metals, HSE06 missed the measured gap, mostly an edge of absorption, by 0.7 eV on average, and was usually too wide."}, "notes": ["Whether the gap is direct is judged in the zone of the magnetic cell, which is twice as large as the crystal's primitive cell and folds its bands.", "HSE06 can open a false gap in a magnetic chalcogenide, pnictide or intermetallic compound of V, Cr, Fe, Co or Ni that is really a metal, or make a real gap far too wide: in one of our tests three times the measured one.", "The remaining notes are on the crystal's structure and ground state.", "r²SCAN can choose the wrong magnetic order, or give one to a crystal that really has none."], "values": {"band_gap_eV": 1.15, "gap_type": "direct", "least_direct_gap_eV": 1.15}, "structure": {"cell": {"a": 13.857, "b": 3.499, "c": 5.927, "beta": 97}, "sites": [["Na", "2a", 0, 0, 0], ["Cr", "2a", 0.2509, 0, 0.1139], ["Ti", "2a", 0.7503, 0, 0.5927], ["S", "2a", 0.1482, 0, 0.4147], ["S", "2a", 0.3489, 0, 0.8051], ["S", "2a", 0.6542, 0, 0.9195], ["S", "2a", 0.8519, 0, 0.3023]], "relaxed_in": "r²SCAN", "starting_structure": "a calculated one, made by putting other elements into a structure from the Materials Project or the Crystallography Open Database and relaxing it with the learned potential PET-OMat"}, "ground_state": {"method": "r²SCAN", "program": "dft", "energy_above_hull_meV_per_atom": 0, "band_gap_eV": 0.62, "magnetic_order": "antiferromagnetic"}, "run_times": {"this_property": ["HSE06 single point with band energies (14 atoms, 24 k-points, bands at 3 k-points, spin-polarised): 78 s on 16 vCPUs (Intel Xeon)."]}}